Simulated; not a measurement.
{"formula": "BaZn2Ge2", "space_group": "I4/mmm", "property": "optical response and colour of a metal", "method": {"name": "r²SCAN", "program": "dft", "known_error": "In our tests on 21 metals, its reflectance near 633 nm missed the measured one by 4 percentage points in the median, but by 19 to 28 in copper, TiN and AuAl₂, and in an earlier test by 38 in VN."}, "notes": ["The spectrum is that of independent particles, without local fields or spin–orbit coupling. The free electrons' damping isn't calculated, but taken as 0.1 eV. The transitions between bands are smeared by 0.1 eV, and their lifetimes, which would smooth peaks and dips, are left out.", "A reflectance is a flat surface's at normal incidence, and the colour is that of its mirror reflection in daylight. They and ε are means over polarisations. The film is free-standing and has that mean ε, and the sunlight is AM1.5G. The sphere is far smaller than the wavelength, and a value for a range is a mean over photon energy.", "The lowest plasmon is taken as the first energy at which ε₁ rises through zero with an ε₂ under 2, or under 5 if that zero is sharp. The strongest peak of energy loss can lie far higher. Over 8 eV ε₁ often grazes zero, so the plasmon can be many eV wide, and another zero could have counted. Its energy hasn't been tested against measurement."], "caution": "The crystal's structure or ground state is in some doubt; see the notes after the results.", "structure": {"cell": {"a": 4.547, "c": 10.449}, "sites": [["Ba", "2a", 0, 0, 0], ["Zn", "4d", 0, 0.5, 0.25], ["Ge", "4e", 0, 0, 0.3763]], "relaxed_in": "r²SCAN", "starting_structure": "a calculated one from the Materials Project"}, "values": {"unscreened_plasma_energy_of_free_electrons_eV": 3.42, "least_unscreened_plasma_energy_over_polarisations_eV": 2.69, "polarisation_of_plasmon_and_onset": "across c", "lowest_plasmon_eV": 12.73, "interband_onset_eV": null, "reflectance_percent": {"450 nm": 55, "550 nm": 51, "633 nm": 53, "650 nm": 53}, "permittivity_at_633_nm": {"ε1": 5.5, "ε2": 24}, "interband_ε2": {"0.5 eV": 17, "0.75 eV": 13, "1 eV": 13, "1.25 eV": 19, "1.5 eV": 24, "2 eV": 23, "3 eV": 18, "5 eV": 6.5}, "colour_CIELAB": {"L*": 77, "a*": 2, "b*": -3, "C*": 4}, "sunlight_absorbed_by_an_opaque_piece_percent": 47, "daylight_through_a_10_nm_film_percent": 20, "width_of_hyperbolic_range_eV": 0.0, "absorption_of_a_small_sphere_in_water_um2_per_um3": {"400 to 700 nm": 11, "700 to 1350 nm": 4.3}, "mean_interband_ε2_from_800_to_2500_nm": 17}, "ground_state": {"method": "r²SCAN", "program": "dft", "energy_above_hull_meV_per_atom": 0, "magnetic_order": "none"}, "notes_on_the_results": {"notes": ["The free electrons' plasma energy is 3.42 eV (3.7 across c and 2.7 along c). The plasmon is given for light polarised across c, where the crystal conducts best. That polarisation's ε₁ first rises through zero at 0.89 eV, but with an ε₂ of 14 that is too damped to count as a plasmon. The lowest zero that is sharp, or has little loss, is the plasmon at 12.73 eV.", "Up to 8 eV, the mean ε₂ of the transitions between bands has a local peak of 27 at 1.7 eV. For light polarised across c, the ε₂ of the transitions between bands is already over 1 at 0.3 eV, the lowest energy that is looked at, so no onset is given. A clear window, in which it stays under 1 just above the plasmon, is looked for only where the plasmon lies under 5 eV.", "At 633 nm, depending on the polarisation, it reflects 50% across c and 60% along c, a contrast of 10 points.", "The absorption of a small sphere of it in water has no strong, clear peak between 0.5 and 5 eV, but rises to 78 μm² per μm³ by 5 eV. The sphere's plasmon needs ε₁ near −3.5 and a small ε₂.", "From 0.50 eV to 0.89 eV, ε₁ is negative for one polarisation and positive for another, and that is the widest of several such stretches. But to count as hyperbolic it has to be larger in size than ε₂ in both, and no such range is 0.05 eV wide. Within that stretch it comes nearest at 0.66 eV, where ε is −20 + 19i across c and 15 + 15i along c.", "The remaining notes are on the crystal's structure and ground state.", "Learned potentials relaxed some other structures of this formula and put them higher, and DFT didn't calculate them, so one may still be lower."]}, "run_times": {"this_property": ["r²SCAN single point with independent-particle optics (5 atoms, 600 k-points, 37 empty bands): 2.9 min on 4 vCPUs (AMD EPYC)."]}}